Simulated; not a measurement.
{"formula": "Na4Dy3PuS8", "space_group": "R-3m", "property": "relaxed structure and formation energy", "method": {"name": "r²SCAN", "program": "our DFT code", "known_error": "On compounds of Pa to Cm in our tests, with or without rVV10, it missed over 50 measured formation enthalpies by 0.07 to 0.08 eV per atom and 147 volumes by 2.2% on average."}, "notes": ["A learned potential took the relaxation's first steps, and DFT finished it. No distortion of lower symmetry was looked for, except any that an order of spins or orbitals brings, so the crystal may be unstable against one.", "The values with spin–orbit coupling rest on a further run, with no atom moved and the spins started along c. All the others leave it out.", "The hull is built from a list of measured and predicted phases of these elements, in the same method. Most of those were relaxed by a learned potential and then loosely by DFT, which in a few left the potential's cell as it was.", "The density takes Pu's mass number as 244.", "A label such as Na1 counts that element's sites, in the structure's order.", "Our list of phases has no other structure of this formula, so none was compared.", "Dy is calculated as trivalent, with its 4f electrons held in the core, so their moment and levels are left out. Its PAW file is pslibrary's, regenerated with an added f projector that was set by agreement with VASP.", "Holding 4f in the core leaves false steps in formation energy from one lanthanide to the next. The energy above the hull mostly cancels these steps. A frozen 4f shell overstates the lanthanides' contraction. In our r²SCAN tests against measured cells, insulators' volumes were typically 2% too large with Pr or Nd and 1 to 2% too small with Dy to Tm, against 0.5% too large with Y, La or Lu.", "A partly filled 5f shell has several states in r²SCAN, and a calculation can end in one that is up to 0.1 eV per atom above the lowest, with another gap and another ranking of the magnetic orders.", "The moments on plutonium are the spins alone, without the orbital moment, which opposes the spin and is usually as large or larger. The real moments on plutonium, and their order, may be quite different, or they may vanish. With five 5f electrons plutonium's real moment is about 1 μB at most, and with six it is zero, so a larger spin here doesn't mean a larger real moment.", "Plutonium has no stable isotope, so this crystal is radioactive.", "Whether the band gap is direct is left open, since the calculated cell is nearly 4 copies of a smaller one, whose bands it folds together. r²SCAN puts the filled 5f levels of plutonium too high and the empty ones too low, so the real gap may be much wider than r²SCAN's.", "The formation energy isn't corrected for spin–orbit coupling.", "With spin–orbit coupling a gap in r²SCAN is usually too narrow, so it needn't be nearer the real one than the gap without.", "Its values with spin–orbit coupling are our DFT code's without it, plus the changes that VASP finds in r²SCAN, since our DFT code can't add it with our PAW files that hold 4f electrons in the core.", "r²SCAN can choose the wrong magnetic order, or give one to a crystal that really has none."], "caution": "Some of these results are doubtful; see the notes after them.", "structure": {"cell": {"a": 7.999, "c": 19.827}, "sites": [["Na", "3a", 0, 0, 0], ["Na", "9e", 0.5, 0, 0], ["Dy", "9d", 0.5, 0, 0.5], ["Pu", "3b", 0, 0, 0.5], ["S", "6c", 0, 0, 0.2427], ["S", "18h", 0.164, 0.836, 0.0903]], "relaxed_in": "r²SCAN", "before_relaxation": {"source": "a calculated one from the Alexandria database", "space_group": "R-3m", "cell": {"a": 8.01, "c": 19.995}, "sites": [["Na", "3a", 0, 0, 0], ["Na", "9e", 0.5, 0, 0], ["Dy", "9d", 0.5, 0, 0.5], ["Pu", "3b", 0, 0, 0.5], ["S", "6c", 0, 0, 0.2424], ["S", "18h", 0.1651, 0.8349, 0.091]]}}, "values": {"formation_energy_eV_per_atom": -2.094, "energy_above_hull_meV_per_atom": 1, "band_gap_eV": 0.95, "density_g_per_cm3": 4.9, "volume_Å3_per_atom": 22.89, "magnetic_order_without_4f_moments": "ferromagnetic", "kind_of_order_is_decided_in_this_method": false, "net_moment_without_4f_moments_μB_per_formula_unit": 5.0, "band_gap_with_spin_orbit_eV": 0.82, "dimensions_of_bonding": 3, "is_polar": false, "nearest_neighbours_Å": {"Dy–S": 2.75, "Pu–S": 2.79, "Na–S": 2.89}, "neighbours": {"Na1": "6 S at 2.89 Å [NaS₆ octahedron, angles 86 to 94°]", "Na2": "6 S (2 at 2.93 and 4 at 2.94 Å) [NaS₆ octahedron, angles 86 to 94°]", "Dy": "6 S (4 at 2.75 and 2 at 2.76 Å) [DyS₆ octahedron, angles 87 to 93°]", "Pu": "6 S at 2.79 Å [PuS₆ octahedron, angles 87 to 93°]", "S1": "3 Dy at 2.76 Å and 3 Na at 2.93 Å", "S2": "2 Dy at 2.75 Å, 1 Pu at 2.79 Å and 3 Na (1 at 2.89 and 2 at 2.94 Å)"}, "shortest_distances_of_other_pairs_Å": {"Na–Na": 4.0, "Dy–Dy": 4.0, "Dy–Pu": 4.0}, "lowest_mixture_of_other_formulas": [{"formula": "NaDyS2", "space_group": "R-3m", "share_of_atoms": 0.75, "formation_energy_eV_per_atom": -2.148, "structure_is_from": "the Materials Project"}, {"formula": "NaPuS2", "space_group": "R-3m", "share_of_atoms": 0.25, "formation_energy_eV_per_atom": -1.938, "structure_is_by_analogy": true}], "energy_above_that_mixture_meV_per_atom": 1}, "notes_on_the_results": {"notes": ["Through its 6 S, Na1 shares edges with 6 Na and 6 Dy, and corners with 6 Pu. Through its 6 S, Na2 shares edges with 6 Na, 4 Dy and 2 Pu, and corners with 6 Dy. Through its 6 S, Dy shares edges with 6 Na, 4 Dy and 2 Pu, and corners with 6 Na. Through its 6 S, Pu shares edges with 6 Na and 6 Dy, and corners with 6 Na.", "The formation energy is relative to bcc Na, hcp Dy (taken without spin, though weak 5d moments would lower that metal by about 20 meV per atom in r²SCAN with 4f frozen), distorted δ-Pu (not its usual form, antiferromagnetic in r²SCAN, unlike the real metal) and orthorhombic S₈.", "The magnetic order is undecided, since the lowest states are too close to rank with confidence.", "In VASP's r²SCAN, the gap with spin–orbit coupling is 0.81 eV, against 0.93 eV without it. Its band edges weren't searched for again with spin–orbit coupling, so its gap with that may be too wide."]}, "run_times": {"relaxation_and_ground_state": ["The learned potential PET-OMat, first guess at the structure, which DFT may not use (16 atoms): 11 s on 4 vCPUs (AMD EPYC).", "Our DFT code, r²SCAN single point, 6 runs (16 atoms, spin-polarised): from 14 s (3×3×3 k-mesh, light settings) to 35 s (98 k-points, light settings) on 4 vCPUs (AMD EPYC), summing to 2.3 min.", "Our DFT code, r²SCAN single point, 14 runs (spin-polarised): from 12 s (16 atoms, 48 k-points, light settings) to 82 s (32 atoms, 64 k-points) on 16 vCPUs, summing to 6.8 min.", "Our DFT code, r²SCAN relaxation, 3 runs (spin-polarised): from 2.1 min (16 atoms, 5×5×5 k-mesh, 6 steps) to 3.2 min (16 atoms, 48 k-points, 9 steps) on 16 vCPUs (Intel Xeon), summing to 8.1 min.", "Our DFT code, r²SCAN single point with band energies, 2 runs (16 atoms, 120 k-points, spin-polarised): 45 s (bands at 37 k-points) and 80 s (bands at 117 k-points) on 16 vCPUs."]}}